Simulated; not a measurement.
{"film": "amorphous In–Ga–Zn oxide (In:Ga:Zn = 2:1:3)", "defect": "two H in an oxygen vacancy", "method": "Plane-wave PAW DFT in VASP 6.6.1, with the potentials In_d, Ga_d_GW, Zn, O and H, at 450 eV, in a periodic amorphous cell of about 72 metal atoms, made self-consistent at the one k-point (¼, ¼, ¼). Each run begins with a rough one in PBEsol, which in a charged cell gives a BRMIX warning, as it starts from neutral atoms. Every run is a single point at a structure that r²SCAN relaxed in our DFT code, in a cell that a learned potential had quenched. A defect's structure is a minimum from a search about one site. It needn't be the lowest there, nor its charge the stable one. The cell has one defect for about 100 O, and a uniform background cancels any charge. Its O are matched to the perfect film's by the least movement, which also names any vacant site, and a distance from the defect is from the nearest of that site and its H. r²SCAN and LAK are meta-GGAs, and HSE06 is a screened hybrid. A quadrupole coupling, as NMR sees it, is C_Q = eQV_zz/h, where V_zz is the largest principal value in size of the electric field gradient at the nucleus, with the atoms at rest and no spin. η is that tensor's asymmetry, from 0 to 1, and near 1 the sign of C_Q means little. Q is 2.85783 for ²H, −25.58 for ¹⁷O, 772 for ¹¹⁵In, 107 for ⁷¹Ga and 122 for ⁶⁷Zn, in mb (Pyykkö, Mol. Phys. 116, 1328, 2018), the last good to 8%. The cores are frozen, so their polarisation is left out. The atoms described are any H, any hydroxyl's O, the nearest metal to any H on metal and, where electrons are trapped, the nearby metal or pair of metals whose spheres gain most s electrons in r²SCAN. Beside an H, those must also match the metals that hold the electrons in our DFT code. If that leaves no O or no metal, the most changed one is added, which is that within 4 Å whose 1s level the defect moves most, up or down. In, Ga and Zn count as bonded to O within 2.65, 2.35 and 2.5 Å, and to H within 2.45, 2.2 and 2.25, and H to O within 1.3. Sites with no such form, which can be most of them, give no value. Two sites that lead to one form count once, and a quantity is over those that have it in all its methods.", "film's_making": "The film is modelled by 7 cubic, periodic and stoichiometric cells of 162 atoms, with no surface and no hydrogen of their own. A learned potential cooled each from a melt, at 10 K/ps from 1,900 to 700 K, at no pressure. 3 more of this film's cells were dropped for beginning to crystallise. r²SCAN relaxed the cells to zero pressure, though a cube keeps a shear stress of about 1 GPa, and aged them: it put a vacancy (neutral, and +2) or a proton at each O, or a hydride beside each metal atom, relaxed, undid that and relaxed again, and kept any form that was over 0.04 eV lower with no O–O or metal–metal bond. A wider search can still find lower ones. A sputtered or ALD film isn't made so, and its structure may differ.", "known_errors": "Against PySCF's r²SCAN with all electrons in 11 small molecules, the gradients at In, Ga and Zn were on average 10 to 12% too small with the usual potentials, and 2 to 4% with semicore ones, which free the next s and p shells. With either they were about 4% too small at O, and 3% too large at H. In four cells of amorphous InGaZnO₄, semicore potentials raised In's by 10%, Ga's by 9% and Zn's by 4%. No value here is corrected for that. In five defects' cells with the usual potentials, a cutoff of 600 eV or four k-points moved an element's in r²SCAN by under 1% on average. No larger cell was tried, and no second code has repeated a film.", "lab_check": "Against seven measured couplings of Zn, Ga and O in crystalline oxides and hydroxides, r²SCAN's median miss was 20%, which misses our bar of 15%, LAK's 20% and HSE06's 18%. r²SCAN's were 20 to 26% too small at three Ga, 43% at the one Zn, and up to 17% too large at three O. With semicore potentials, which we tried afterwards, its median miss was 18%. We found none at In or H, or in a film.", "summary_of": "Quadrupole couplings", "density_g/cm³": 6.06, "cells": 7, "the size of ²H's C_Q at a hydroxyl's H at charge +2, in MHz": {"values": 7, "how_many_of_those_are_of_a_form_that": {"leaves a lasting rearrangement of the film": 1}, "mean": {"r²SCAN": 0.215, "LAK": 0.213, "HSE06": 0.216}, "standard_deviation": {"r²SCAN": 0.066, "LAK": 0.068, "HSE06": 0.067}, "least": {"r²SCAN": 0.12, "LAK": 0.114, "HSE06": 0.119}, "most": {"r²SCAN": 0.3, "LAK": 0.301, "HSE06": 0.302}}, "the size of ²H's C_Q at an H on metal at charge +2, in MHz": {"values": 7, "how_many_of_those_are_of_a_form_that": {"leaves a lasting rearrangement of the film": 1}, "mean": {"r²SCAN": 0.053, "LAK": 0.055, "HSE06": 0.054}, "standard_deviation": {"r²SCAN": 0.012, "LAK": 0.013, "HSE06": 0.013}, "least": {"r²SCAN": 0.028, "LAK": 0.029, "HSE06": 0.029}, "most": {"r²SCAN": 0.065, "LAK": 0.068, "HSE06": 0.068}}, "the size of ²H's C_Q at an H on metal at charge 0, in MHz": {"values": 14, "mean": {"r²SCAN": 0.059, "LAK": 0.061, "HSE06": 0.06}, "standard_deviation": {"r²SCAN": 0.016, "LAK": 0.016, "HSE06": 0.016}, "least": {"r²SCAN": 0.033, "LAK": 0.034, "HSE06": 0.034}, "most": {"r²SCAN": 0.089, "LAK": 0.092, "HSE06": 0.091}, "mean_by_the_atom's_neighbours,_or_for_a_hydroxyl's_H_by_its_O's": {"In2 (4 values)": {"r²SCAN": 0.047, "LAK": 0.049, "HSE06": 0.048}, "InZn (3 values)": {"r²SCAN": 0.053, "LAK": 0.056, "HSE06": 0.055}, "Zn2 (4 values)": {"r²SCAN": 0.065, "LAK": 0.067, "HSE06": 0.067}}}, "the size of ¹¹⁵In's C_Q at the nearest metal to an H on metal at charge +2, in MHz": {"values": 4, "how_many_of_those_are_of_a_form_that": {"leaves a lasting rearrangement of the film": 1}, "mean": {"r²SCAN": 299, "LAK": 297, "HSE06": 313}, "standard_deviation": {"r²SCAN": 105, "LAK": 105, "HSE06": 111}, "least": {"r²SCAN": 200, "LAK": 200, "HSE06": 208}, "most": {"r²SCAN": 447, "LAK": 446, "HSE06": 469}}, "the size of ¹¹⁵In's C_Q at the nearest metal to an H on metal at charge 0, in MHz": {"values": 7, "mean": {"r²SCAN": 235, "LAK": 235, "HSE06": 245}, "standard_deviation": {"r²SCAN": 114, "LAK": 113, "HSE06": 120}, "least": {"r²SCAN": 115, "LAK": 114, "HSE06": 117}, "most": {"r²SCAN": 459, "LAK": 458, "HSE06": 480}, "mean_by_the_atom's_neighbours,_or_for_a_hydroxyl's_H_by_its_O's": {"4 O and 1 H (3 values)": {"r²SCAN": 319, "LAK": 318, "HSE06": 332}, "5 O and 1 H (4 values)": {"r²SCAN": 173, "LAK": 172, "HSE06": 179}}}, "the size of ¹⁷O's C_Q at a hydroxyl's O at charge +2, in MHz": {"values": 7, "how_many_of_those_are_of_a_form_that": {"leaves a lasting rearrangement of the film": 1}, "mean": {"r²SCAN": 4.94, "LAK": 5.19, "HSE06": 4.99}, "standard_deviation": {"r²SCAN": 1.42, "LAK": 1.5, "HSE06": 1.39}, "least": {"r²SCAN": 3.62, "LAK": 3.63, "HSE06": 3.68}, "most": {"r²SCAN": 7.15, "LAK": 7.42, "HSE06": 7.19}}, "the size of ¹⁷O's C_Q at the most changed O within 4 Å at charge 0, in MHz": {"values": 7, "mean": {"r²SCAN": 3.04, "LAK": 2.88, "HSE06": 3.18}, "standard_deviation": {"r²SCAN": 0.99, "LAK": 0.94, "HSE06": 1.05}, "least": {"r²SCAN": 1.27, "LAK": 1.22, "HSE06": 1.31}, "most": {"r²SCAN": 4.25, "LAK": 3.94, "HSE06": 4.49}}, "the size of ⁶⁷Zn's C_Q at the nearest metal to an H on metal at charge 0, in MHz": {"values": 6, "mean": {"r²SCAN": 28.0, "LAK": 28.4, "HSE06": 29.1}, "standard_deviation": {"r²SCAN": 15.9, "LAK": 16.1, "HSE06": 15.8}, "least": {"r²SCAN": 10.3, "LAK": 10.5, "HSE06": 11.1}, "most": {"r²SCAN": 57.8, "LAK": 58.6, "HSE06": 58.5}}}